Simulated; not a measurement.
{"formula": "SnGe7", "space_group": "P-43m", "property": "phonon-limited electrical resistivity", "method": {"name": "An attempt at harmonic phonons and their coupling to the electrons by linear response in PBEsol, with spin–orbit coupling, and then at the Boltzmann equation, whose result our own script scales to the converged plasma energy", "program": "dft"}, "notes": ["The resistivity is the ordered model's. Scattering by disorder is left out, and can far outweigh the phonons', so the disordered alloy's may be many times higher.", "The second relaxation has no spin–orbit coupling.", "It's in PBEsol since the DFT code's linear response in r²SCAN doesn't take spin–orbit coupling.", "The remaining notes are on the crystal's structure and ground state.", "r²SCAN puts grey tin, the reference for Sn, about 0.1 eV per atom too far below white tin, the metal (against the real difference in Mehl et al., arXiv:2010.07168). So a metal's formation energy can be about 0.1 eV too high for each Sn atom, as our fit to measured intermetallics also finds, with a wide scatter. That changes its energy above the hull only where elemental Sn is a competing phase."], "caution": "Some of these results are doubtful; see the notes after them.", "structure": {"cell": {"a": 5.795}, "sites": [["Sn", "1a", 0, 0, 0], ["Ge", "3c", 0, 0.5, 0.5], ["Ge", "4e", 0.2584, 0.2584, 0.2584]], "relaxed_in": "r²SCAN", "starting_structure": "an ordered model of a disordered alloy, made by putting other elements into a structure from the Materials Project or the Crystallography Open Database and relaxing it with the learned potential PET-OMat"}, "values": {"resistivity_300K_microohm_cm": null}, "ground_state": {"method": "r²SCAN", "program": "dft", "energy_above_hull_meV_per_atom": 35, "magnetic_order": "none"}, "notes_on_the_results": {"notes": ["No value is given. It is a semimetal or a poor metal, with a plasma energy of 1.0 eV in PBEsol, whose few carriers depend too much on the functional and the mesh.", "The run's numbers follow all the same. They may be far off.", "The DFT code relaxed the crystal again in PBEsol, where its volume is 0.2% smaller. Linear response gave its harmonic phonons and their coupling to the electrons, with spin–orbit coupling, on a mesh that stands for a supercell 12 Å wide. The electrons' smearing of 0.4 eV, with which the phonons were calculated, can hide a weak charge-density wave.", "By the Boltzmann equation, phonons give a perfect crystal 32.9 μΩ cm at 300 K.", "Carriers, in PBEsol: a plasma energy of 0.98 eV, 0.04 states per eV per atom at the Fermi level, and a root mean square speed of 0.48 × 10⁶ m/s.", "Scattering: λ = 0.03, and λ_tr = 0.03 with each collision counted by how much it turns the current. Half of λ_tr comes from phonons under 9.4 meV. The lifetime, by Drude's formula, is 156 fs.", "In μΩ cm, the resistivity is 1207 λ_tr over the square of the plasma energy in eV, times 0.95 for how fully 300 K excites the phonons, and times 0.96 for the rest: the current favours the states that scatter least, and the bands change within kT of the Fermi level. With only the temperature and the phonons' excitation changed, as in Ziman's formula, it rises by 0.369% per K at 300 K, and falls to 5.3 μΩ cm at 77 K, where that formula errs high. Half of the resistivity at 77 K comes from phonons under 6.9 meV.", "The mean free path, weighted by the current, is 99.2 nm. A square wire 8 nm wide along an edge of the cubic cell would have 320 μΩ cm, if its walls scatter every electron diffusely. That isn't converged, so it isn't among the values.", "By Drude's formula, the resistivity is scaled from the plasma energy on the Fermi surface's mesh to the converged one. The mean free path isn't scaled, and its change with the mesh isn't given. With an eighth of the points on the mesh for the Fermi surface, the resistivity comes out 39% higher, and the wire's differs by 52%. The density of states on the mesh for the Fermi surface is 5% below the converged one, so λ is probably about as much too low. The phonons' own mesh wasn't refined.", "The remaining notes are on the crystal's structure and ground state.", "The ground state's bands, in r²SCAN, touch or overlap only slightly, and that functional can close a real gap."], "on_the_method": {"known_error": "In our tests on 16 heavy metals it gave 0.6 to 1.3 times the measured resistivities, and typically 0.85 times. Those runs had passed the checks that this one failed."}}, "run_times": {"this_property": ["PBEsol single point, 2 runs (8 atoms): 5 s (54 k-points) and 11 s (500 k-points) on 4 vCPUs (AMD EPYC).", "PBEsol relaxation (8 atoms, 256 k-points, 4 steps): 11 s on 4 vCPUs (AMD EPYC).", "PBEsol+SOC DFPT electron–phonon coupling with its ground state, Boltzmann resistivity and Eliashberg equations (8 atoms, 6×6×6 k-mesh, 2×2×2 q-mesh, 18×18×18 fine k- and q-mesh): 51 min on 60 vCPUs (Intel Xeon).", "Together these used 51 vCPU-hours."]}}